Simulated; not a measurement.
{"formula": "RbAuZrTe3", "space_group": "P2_1/m", "property": "refractive index and optical absorption", "method": {"name": "r²SCAN+rVV10 by independent particles, moved to HSE06's gap, without excitons, local fields, phonons or spin–orbit coupling", "program": "dft", "known_error": "In our tests on 54 crystals with direct gaps over 1.2 eV, it missed the refractive index measured below the gap by 3% on average, while Abbe numbers were about a quarter too high, and absorption near the edge was often only half the measured."}, "notes": ["Coordinates of k are in the reciprocal axes of the conventional cell.", "The remaining notes are on the crystal's structure and ground state.", "The ground state's two gaps alone don't show whether spin–orbit coupling has inverted the bands.", "Without spin–orbit coupling, a narrow gap in r²SCAN+rVV10 of a compound of Sb, Te, Hg or Tl can be too wide as well as too narrow."], "caution": "Some of these results are doubtful; see the notes after them.", "structure": {"cell": {"a": 8.987, "b": 4.203, "c": 10.866, "beta": 112.52}, "sites": [["Rb", "2e", 0.239, 0.25, 0.2134], ["Au", "2e", 0.4159, 0.25, 0.8898], ["Zr", "2e", 0.7974, 0.25, 0.3281], ["Te", "2e", 0.4114, 0.25, 0.6384], ["Te", "2e", 0.7609, 0.25, 0.0576], ["Te", "2e", 0.9544, 0.25, 0.6262]], "relaxed_in": "r²SCAN+rVV10", "starting_structure": "a calculated one from the Alexandria database"}, "values": {"refractive_index_at_long_wavelengths": 3.18, "electronic_permittivity": 10.1, "refractive_index_at_589_nm": 3.56, "refractive_index_at_589_nm_by_polarisation": {"at 9° from a": 3.2, "along b": 3.37, "nearly perpendicular to the ab plane": 4.06}, "birefringence_at_long_wavelengths": 0.558, "birefringence_at_589_nm": 0.869, "abbe_number": null, "onset_of_direct_absorption_at_1_per_μm_eV": 0.86, "onset_above_band_gap_eV": 0.39, "onset_of_direct_absorption_at_10_per_μm_eV": 1.64, "direct_absorption_at_589_nm_per_μm": 12, "efficiency_of_an_ideal_solar_cell_0.5_μm_thick_by_direct_absorption_percent": 10.7}, "ground_state": {"method": "r²SCAN+rVV10", "program": "dft", "energy_above_hull_meV_per_atom": 0, "magnetic_order": "none"}, "notes_on_the_results": {"notes": ["Every transition is moved up by 0.33 eV, which makes the least direct gap 0.59 eV, as in HSE06. The band gap in HSE06 is 0.47 eV, and without phonons nothing is absorbed between the two.", "The transition across r²SCAN+rVV10's least direct gap, at a point near k = (0.01, 0, −0.15), is forbidden or nearly so: its Kane energy 2|p|²/m is under 0.01 eV. The first transition at that point whose mean Kane energy is 1 eV or more lies 1.92 eV higher.", "Some polarisation reaches 1 per μm at 0.72 eV, and at 1.32 eV all of them do, a spread of 0.60 eV. The first polarisation lies along b and the last at 33° from c, 90° apart.", "Up to 8 eV, the mean ε₂, smoothed by 0.1 eV, has peaks of 10 at 2.9 eV and 11 at 4.3 eV.", "Light of 589 nm lies above the direct gap, so the index there is the real part of a complex one, which we haven't tested and which can change fast with the wavelength. The mean index rises by 0.2191 from 656 to 486 nm, for an Abbe number of 11.7, which doesn't count, since the crystal absorbs at or near those wavelengths.", "Sunlight (AM1.5G) offers 66.8 mA/cm² above the band gap of 0.47 eV, of which a film 500 nm thick on a mirror, with no reflection at its front, absorbs 54.5 by direct transitions. With only the radiative loss of a perfect absorber with that gap, a film's efficiency would be 10.7%. That is as uncertain as the absorption near the edge.", "The shift exceeds the gap that it corrects, so the strength of the absorption near the edge is uncertain. If p, d or f levels of Au and Te form a band edge, spin–orbit coupling mixes them, which can brighten a weak or forbidden transition, though not one that parity forbids, and can shrink the spread between polarisations.", "Spin–orbit coupling, which is left out, narrows the least direct gap by 0.10 eV, and may move the onsets by as much.", "Spin–orbit coupling may invert these bands, which would make this spectrum's edge false.", "The onsets share the error of HSE06's gap. In our tests on 27 semiconductors to which it gave under 1 eV, HSE06 missed the measured gap by 0.2 eV on average."]}, "run_times": {"this_property": ["HSE06 single point with band energies, 3 runs (12 atoms, 48 k-points): from 35 s (bands at 10 k-points) to 70 s (bands at 11 k-points) on 32 vCPUs (Intel Xeon), summing to 2.4 min.", "r²SCAN+rVV10 single point with independent-particle optics (12 atoms, 100 k-points, 50-point k-mesh for the optics, 164 bands, k·p interpolation between the k-points): 51 s on 16 vCPUs (Intel Xeon).", "r²SCAN+rVV10 single point with independent-particle optics (12 atoms, 100 k-points, 1 k-point for the optics, 27 empty bands): 24 s on 16 vCPUs (Intel Xeon).", "Together these used 96 vCPU-minutes."]}}